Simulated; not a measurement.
{"formula": "La5Sn2Bi2", "space_group": "Cmce", "property": "orbital make-up of the electronic states", "method": {"name": "r²SCAN+rVV10, with Löwdin's projections of the states", "program": "our DFT code", "known_error": "In our tests on 61 crystals, our DFT code and VASP agreed within 0.05 eV on a centre and 1 point on a share nine times in ten, but another choice of orbitals often changes a share by 10 to 60% of itself, and typically moves a centre by 0.1 eV, or by 0.3 for an early metal's d and 0.7 for a metal's p."}, "notes": ["Our DFT code projects the states on free atoms' orbitals, made orthogonal by Löwdin's method, and our own script averages over energy, so counts and shares are approximate.", "A shell's centre is the mean energy of the middle 80% of its filled states, over all its element's atoms, and its marks are the means around their 10% and 90% points. Its count includes its share of the bonds, so a formally empty shell has one too.", "Energies are from the Fermi level, and states are counted down to −12 eV, or −17 for La 5d, Sn 5s, Sn 5p, Bi 6s and Bi 6p. A shell may have gaps between its marks, so its centre is a mean and needn't be a level. Weight in a distant band can pull a mark far out, and the centre too.", "Densities of states are of both spins, and are converged to about 5%, except beside narrow peaks and in dips. Those at the Fermi level are averaged over about 0.1 eV, so beside a steep edge they take in its tail.", "The rest of the states lies in shells that aren't named, such as most elements' outer s, or in no orbital, as between the atoms. Most metals' empty p shells aren't projected on, so their neighbours' counts and shares take in part of that weight.", "The d shell of La is wide enough to take in part of the neighbours' states, so its weight in the filled states and at the Fermi level can be too high.", "The f shell of La is empty in the free atom, so its count is mixed in from other states, and its weight in the filled states and at the Fermi level depends much on the projection.", "These states are calculated without spin–orbit coupling, which would split Bi 6p and Sn 5p."], "caution": "The crystal's structure or ground state is in some doubt; see the notes after the results.", "values": {"filled_shells": {"La 5d": {"electrons_per_atom": 2.1, "centre_eV": -1.86, "lower_mark_eV": null, "upper_mark_eV": -0.2}, "La 4f": {"electrons_per_atom": 0.1, "centre_eV": -1.5, "lower_mark_eV": -3.7, "upper_mark_eV": -0.2}, "Sn 5s": {"electrons_per_atom": 1.3, "centre_eV": -7.12, "lower_mark_eV": -7.9, "upper_mark_eV": -5.7}, "Sn 5p": {"electrons_per_atom": 2.9, "centre_eV": -1.8, "lower_mark_eV": -3.2, "upper_mark_eV": -1.0}, "Bi 6s": {"electrons_per_atom": 1.6, "centre_eV": -10.82, "lower_mark_eV": -11.0, "upper_mark_eV": -10.6}, "Bi 6p": {"electrons_per_atom": 3.7, "centre_eV": -2.36, "lower_mark_eV": -3.3, "upper_mark_eV": -1.4}}, "states_at_the_fermi_level_per_eV_per_atom": 0.68, "mean_states_per_eV_per_atom_in_ranges_from_the_fermi_level": {"−1.5 to 0 eV": 0.61, "−0.3 to 0 eV": 0.61, "0 to 0.3 eV": 0.86, "0 to 1.5 eV": 1.18}, "shares_at_the_fermi_level_percent": {"La 5d": 83, "La 4f": 6, "Sn 5p": 3, "Bi 6p": 3, "the rest": 4}, "states_at_the_fermi_level_per_eV_per_atom_of_its_element": {"La 5d": 1.02, "La 4f": 0.07, "Sn 5s": 0.007, "Sn 5p": 0.1, "Bi 6s": 0.007, "Bi 6p": 0.08}}, "structure": {"cell": {"a": 16.357, "b": 8.602, "c": 8.653}, "sites": [["La", "4a", 0, 0, 0], ["La", "16g", 0.1344, 0.1725, 0.3308], ["Sn", "8f", 0, 0.1285, 0.6288], ["Bi", "8d", 0.2052, 0, 0]], "relaxed_in": "r²SCAN+rVV10", "starting_structure": "a calculated one from the Alexandria database"}, "ground_state": {"method": "r²SCAN+rVV10", "program": "our DFT code", "energy_above_hull_meV_per_atom": 0, "magnetic_order": "ferromagnetic"}, "notes_on_the_results": {"notes": ["Part of La 5d lies far down, among the s bands, which pull its lower mark down to −5.8 eV, so that isn't given as a value.", "Within 1.5 eV of the Fermi level the density of states, per eV and atom and averaged over about 0.1 eV, is highest (3.42) at the upper end of that range. Within 1.5 eV of the Fermi level it is lowest (0.017) at −0.70 eV.", "The remaining notes are on the crystal's structure and ground state.", "DFT often gives a metal weak moments that the real one lacks, so this one's may not be real."]}, "run_times": {"this_property": ["Our DFT code, r²SCAN+rVV10 single point with density of states (18 atoms, 100 k-points, 648-point k-mesh for the density of states, spin-polarised): 5.0 min on 16 vCPUs (AMD EPYC)."]}}